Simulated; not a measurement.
{"formula": "Zn3As2", "space_group": "P4_2/nmc", "property": "an insulator's quasiparticle gap, as photoemission measures it", "method": {"name": "a repeat of G₀W₀, starting from the crystal as relaxed in r²SCAN", "program": "VASP 6.6.1", "settings": {"start": "r²SCAN"}, "as_run": ["VASP couldn't repeat G₀W₀ from r²SCAN. Its runs for the basis gave no result. GW on this cell needed more memory than we give it."], "the_first_calculation_in_general": "One step of many-body perturbation theory corrects a starting functional's band edges for screened exchange and correlation. Excitons, phonons and spin–orbit coupling, which usually lower absorption edges, are left out. Started from r²SCAN it averaged 0.1 eV above 24 simple solids' measured gaps, and started from HSE06 0.3, scattering by 0.2. From r²SCAN, shallow filled d levels left gaps too narrow, by 1.4 eV in CuCl and 0.5 in ZnO, probably partly because our basis is incomplete. Our DFT code calculates the quasiparticle levels. Our own scripts extrapolate them in plane waves and k-points, interpolate the corrections onto the crystal's denser bands, and for heavy atoms may estimate spin–orbit coupling from its effect in r²SCAN."}, "structure": {"origin_choice": 2, "cell": {"a": 8.316, "c": 11.736}, "sites": [["Zn", "8g", 0.25, 0.0302, 0.136], ["Zn", "8g", 0.25, 0.5029, 0.3951], ["Zn", "8g", 0.25, 0.5285, 0.8607], ["As", "4c", 0.75, 0.25, 0.0022], ["As", "4d", 0.25, 0.25, 0.4962], ["As", "8f", 0.002, 0.998, 0.25]], "relaxed_in": "r²SCAN", "starting_structure": "a calculated one from the Materials Project"}, "values": {}, "notes_on_the_results": {"notes": ["VASP couldn't repeat G₀W₀ from r²SCAN. Its runs for the basis gave no result. GW on this cell needed more memory than we give it.", "On its main run's k-points VASP gives 0.41 eV and our DFT code 0.39. VASP's figure is set aside, since the two codes' PAW files differ in so small a basis."]}, "run_times": {"this_calculation": ["VASP, G₀W₀@r²SCAN quasiparticle energies with their ground state, 2 runs (40 atoms, 1 k-point): 41 min (2,400 bands, 105 eV screening cutoff) and 74 min (2,280 bands, 100 eV screening cutoff) on 60 vCPUs (AMD EPYC).", "VASP, G₀W₀@r²SCAN quasiparticle energies with their ground state, out of memory (40 atoms, 1 k-point, 165 eV screening cutoff): 5.5 min on 60 vCPUs (AMD EPYC).", "Together these used 121 vCPU-hours."]}}